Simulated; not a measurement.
{"material": "amorphous SiO₂/largely crystalline HfO₂ with an oxide layer of 75% In and 25% Ta", "family": "dipole layers between amorphous silica and largely crystalline hafnia", "design": {"dopant": "Ta", "codopant": "In", "share": 75}, "added_cations_1e14_per_cm2": {"In": 5.44, "Ta": 1.81}, "method": "Learned potentials made this structure. NEP89 quenched the two films, and PET-MAD relaxed them, and then, with every mass set to 25 u, melted the middle of the stack at 5000 K, held it at 3200 K for 4.5 ps, cooled it to 1400 K in 9 ps and then to 100 K, and relaxed it. r²SCAN at 500 eV (PAW, Γ point, dipole correction) then relaxed it for up to 12 steps, towards 0.12 eV/Å. Atoms tagged 0 stayed where the potentials put them, and those tagged 2 moved as one body. The undoped stacks' and crystalline oxides' values were calculated beforehand in the DFT code, with the same PAW files. A threshold shift is the vacuum step of a blank, which is the same stack with a layer of HfO₂, less this stack's.", "check_against_measurements": "This method missed its check: for six elements, differences between mean shifts were 0.32 V off, where 0.25 was allowed and predicting no change gives 0.44. That supports a large change's direction, and not its size. The other quantities are unchecked. No measured shift was compared for In.", "limits": "There is no silicon channel, gate metal or fixed charge, and the layer was put at the interface by hand. The potentials have no explicit long-range electrostatics. PET-MAD's energies favour large dipoles more than r²SCAN's do, so it probably exaggerates differences between layers. The slab's free faces can set its gap. The melt's height is fixed by an assumed volume for each oxide, which the added thickness mostly repeats.", "note": "This is one small glass. Its step scatters from glass to glass by 0.6 to 1.2 V, depending on the layer, so only the mean of many is a prediction. A state's shares are as the DFT code divides it among the atoms, and another division would give other shares.", "zero_of_the_shifts": "The blank only adds HfO₂ to HfO₂, which should shift nothing, yet its vacuum step lies 0.26 ± 0.05 V from that of the stack with no layer, for an unknown cause. So the zero of these shifts is unsure by about that much, and those from the blank were mostly more negative than the measured ones. This layer's mean shift is negative from the blank and positive from the stack with no layer, so the calculation doesn't show which way it moves a threshold.", "threshold_shift_of_all_cells_V": {"mean": -0.159, "standard_error": 0.066, "cells": 127, "mean_from_the_stack_with_no_layer": 0.106}, "r2SCAN": {"vacuum_step_hafnia_less_silica_eV": -1.545, "slab_gap_eV": 3.298, "highest_filled_state_shares": {"O": 0.95, "Si": 0.0, "Hf": 0.0, "In": 0.04, "Ta": 0.0}, "lowest_empty_state_shares": {"O": 0.55, "Si": 0.01, "Hf": 0.06, "In": 0.36, "Ta": 0.02}, "threshold_shift_V": 0.162, "largest_force_left_eV_per_angstrom": 0.091, "dopants": {"In": {"effective_coordination_number": 4.07, "oxygen_bond_angstrom": 2.083, "share_of_its_oxygens_on_Si": 0.35, "share_of_its_oxygens_on_Hf": 0.5}, "Ta": {"effective_coordination_number": 4.78, "oxygen_bond_angstrom": 1.911, "share_of_its_oxygens_on_Si": 0.0, "share_of_its_oxygens_on_Hf": 0.7}}, "Si_O_Si_bridges": 44, "oxygens_on_one_Si": 8, "O_O_bonds": 0}, "structure_from_the_learned_potentials": {"cell_angstrom": [10.5, 10.5, 29.0], "elements": "O O O O O O O O Si O Si O O O Si O Si O O Si O Si O O Si Si Si O O O Si O O O Si O Si O O O Si O O O O O O O O Si Si Si Si O Si O O O O Si O O Si O Si O Si O O O Si Si Hf O O Hf Hf O O O O Hf O O O O O Hf O Hf O O O O Hf O O Hf O Hf O Hf O O O O O O Hf O O O O Hf Hf Hf O Hf O O Hf O O O Hf O Hf O O O Hf Hf O O Hf O Hf O O O Hf O Hf O O O In O Ta O In Ta O O O O In In O O O In O In O O", "tags": "0010101011011011001010000001111001010101011010001010001011110011101010112121222212122121111211212112121222112222121121221121221221221121111212111111111111111111111111", "positions_angstrom": [[5.346, 7.885, 5.37], [6.791, 5.822, 5.771], [5.863, 0.206, 9.828], [0.037, 2.566, 6.586], [6.331, 6.467, 11.847], [3.437, 4.273, 8.005], [8.697, 5.534, 12.37], [1.665, 0.792, 5.618], [3.651, 8.913, 11.017], [7.274, 2.214, 10.175], [1.586, 2.216, 6.38], [7.481, 5.122, 9.943], [0.385, 9.435, 10.25], [2.336, 8.826, 7.116], [7.355, 0.753, 9.407], [1.861, 3.471, 9.896], [7.77, 0.373, 6.218], [4.191, 5.452, 5.746], [6.713, 3.886, 12.136], [1.474, 7.513, 7.592], [5.183, 1.826, 11.814], [8.383, 5.905, 6.04], [7.542, 0.557, 7.814], [5.347, 9.317, 7.566], [9.937, 8.491, 5.83], [5.214, 8.133, 8.681], [2.143, 9.734, 5.755], [0.47, 5.942, 13.757], [4.944, 8.593, 11.892], [3.864, 8.358, 9.511], [10.042, 0.233, 10.77], [5.153, 6.782, 7.765], [8.458, 3.424, 7.905], [0.25, 4.042, 11.917], [2.932, 2.97, 8.82], [3.47, 0.048, 10.922], [5.375, 6.476, 6.168], [7.604, 8.783, 12.199], [8.534, 5.994, 7.665], [2.289, 8.255, 11.554], [9.028, 3.075, 6.407], [7.559, 1.404, 12.752], [9.958, 4.46, 9.525], [8.937, 9.77, 5.919], [0.133, 6.819, 11.299], [9.098, 7.178, 5.293], [3.725, 9.862, 5.314], [1.899, 6.135, 6.813], [8.59, 10.493, 10.104], [8.52, 4.809, 8.775], [6.416, 8.046, 11.447], [2.922, 4.879, 6.574], [5.168, 9.394, 5.938], [10.449, 7.977, 7.284], [5.353, 9.78, 15.407], [0.84, 8.941, 5.051], [6.429, 8.065, 9.774], [10.46, 1.804, 10.408], [10.128, 0.191, 12.398], [0.337, 3.409, 10.396], [6.382, 10.398, 5.505], [2.355, 1.893, 7.766], [1.015, 7.955, 10.575], [4.186, 2.24, 9.493], [6.805, 2.33, 11.758], [8.192, 1.866, 5.71], [4.635, 1.054, 10.454], [2.261, 3.598, 5.782], [1.492, 7.279, 9.181], [8.988, 4.465, 5.555], [10.306, 5.623, 12.367], [7.332, 5.264, 11.567], [3.867, 2.416, 23.524], [9.017, 2.648, 18.32], [2.578, 4.17, 23.894], [8.326, 9.09, 16.632], [1.202, 4.168, 22.424], [0.079, 9.419, 22.128], [7.859, 5.912, 21.934], [7.854, 9.414, 21.933], [1.317, 2.232, 18.079], [3.864, 9.416, 23.525], [6.845, 9.579, 18.101], [5.332, 5.918, 22.126], [5.018, 7.667, 23.945], [4.815, 6.394, 19.032], [2.606, 9.417, 21.942], [5.295, 3.568, 16.818], [4.052, 3.948, 19.958], [10.366, 0.91, 18.604], [4.65, 10.208, 14.036], [7.824, 7.665, 23.886], [1.732, 0.862, 15.471], [9.267, 8.674, 18.569], [1.201, 7.67, 22.426], [6.814, 7.735, 20.318], [2.573, 0.667, 23.896], [2.446, 9.582, 19.704], [9.029, 4.247, 15.906], [3.869, 5.916, 23.522], [8.739, 5.998, 18.896], [6.453, 4.168, 22.419], [1.256, 0.744, 20.269], [10.264, 7.669, 23.949], [5.02, 4.167, 23.947], [2.576, 7.67, 23.897], [10.29, 6.481, 16.878], [1.514, 4.212, 20.271], [9.112, 9.416, 23.517], [2.609, 5.92, 21.941], [0.082, 2.419, 22.128], [5.328, 9.419, 22.129], [3.738, 0.732, 19.77], [9.114, 2.418, 23.518], [7.874, 9.411, 19.846], [8.475, 2.341, 16.221], [5.015, 0.668, 23.949], [2.67, 2.534, 19.748], [7.822, 0.67, 23.882], [10.262, 0.668, 23.946], [3.968, 7.15, 17.178], [1.477, 7.768, 20.283], [7.825, 4.17, 23.895], [6.675, 2.778, 15.663], [6.445, 0.669, 22.417], [7.856, 2.426, 21.934], [5.222, 0.291, 18.454], [0.085, 5.92, 22.133], [10.267, 4.166, 23.948], [4.846, 0.348, 16.535], [1.199, 0.668, 22.424], [9.114, 5.916, 23.52], [9.434, 1.66, 14.66], [9.001, 0.661, 20.02], [6.448, 7.668, 22.416], [6.511, 0.536, 20.258], [3.073, 5.61, 19.926], [3.921, 8.972, 18.522], [6.795, 4.065, 20.332], [2.607, 2.415, 21.942], [6.741, 5.861, 19.546], [5.33, 2.419, 22.128], [7.616, 2.286, 19.722], [3.68, 2.645, 17.791], [7.734, 7.175, 16.237], [2.274, 2.173, 12.745], [0.203, 7.063, 18.815], [1.188, 9.809, 18.062], [8.492, 5.667, 16.958], [2.224, 6.258, 18.222], [8.368, 10.179, 13.511], [2.351, 2.425, 16.365], [4.356, 5.336, 16.467], [9.74, 9.129, 15.161], [9.158, 0.464, 17.043], [1.421, 3.862, 15.747], [1.13, 9.4, 15.954], [3.941, 1.511, 13.598], [7.032, 9.917, 15.248], [6.798, 4.91, 17.665], [6.236, 2.132, 18.254], [1.298, 5.902, 15.572], [2.298, 7.695, 15.929], [0.481, 1.887, 13.45], [3.95, 2.755, 15.313], [5.05, 8.292, 15.957]]}, "structure_after_r2SCAN": {"cell_angstrom": [10.5, 10.5, 29.0], "elements": "O O O O O O O O Si O Si O O O Si O Si O O Si O Si O O Si Si Si O O O Si O O O Si O Si O O O Si O O O O O O O O Si Si Si Si O Si O O O O Si O O Si O Si O Si O O O Si Si Hf O O Hf Hf O O O O Hf O O O O O Hf O Hf O O O O Hf O O Hf O Hf O Hf O O O O O O Hf O O O O Hf Hf Hf O Hf O O Hf O O O Hf O Hf O O O Hf Hf O O Hf O Hf O O O Hf O Hf O O O In O Ta O In Ta O O O O In In O O O In O In O O", "tags": "0010101011011011001010000001111001010101011010001010001011110011101010112121222212122121111211212112121222112222121121221121221221221121111212111111111111111111111111", "positions_angstrom": [[5.346, 7.885, 5.37], [6.791, 5.822, 5.771], [5.838, 0.198, 9.824], [0.037, 2.566, 6.586], [6.272, 6.46, 11.822], [3.437, 4.273, 8.005], [8.639, 5.526, 12.345], [1.665, 0.792, 5.618], [3.615, 8.908, 11.005], [7.218, 2.222, 10.157], [1.586, 2.216, 6.38], [7.462, 5.109, 9.928], [0.352, 9.445, 10.247], [2.336, 8.826, 7.116], [7.325, 0.757, 9.401], [1.849, 3.473, 9.886], [7.77, 0.373, 6.218], [4.191, 5.452, 5.746], [6.637, 3.891, 12.112], [1.474, 7.513, 7.592], [5.128, 1.812, 11.812], [8.383, 5.905, 6.04], [7.542, 0.557, 7.814], [5.347, 9.317, 7.566], [9.937, 8.491, 5.83], [5.214, 8.133, 8.681], [2.143, 9.734, 5.755], [0.408, 5.991, 13.711], [4.906, 8.598, 11.885], [3.858, 8.349, 9.506], [10.01, 0.247, 10.764], [5.153, 6.782, 7.765], [8.458, 3.424, 7.905], [0.188, 4.05, 11.9], [2.932, 2.97, 8.82], [3.429, 0.039, 10.889], [5.375, 6.476, 6.168], [7.554, 8.77, 12.198], [8.534, 5.994, 7.665], [2.25, 8.253, 11.539], [9.028, 3.075, 6.407], [7.516, 1.421, 12.715], [9.959, 4.479, 9.514], [8.937, 9.77, 5.919], [0.067, 6.83, 11.259], [9.098, 7.178, 5.293], [3.725, 9.862, 5.314], [1.899, 6.135, 6.813], [8.554, 10.503, 10.11], [8.52, 4.809, 8.775], [6.371, 8.04, 11.44], [2.922, 4.879, 6.574], [5.168, 9.394, 5.938], [10.449, 7.977, 7.284], [5.077, 9.846, 15.341], [0.84, 8.941, 5.051], [6.421, 8.072, 9.774], [10.42, 1.818, 10.378], [10.068, 0.227, 12.391], [0.324, 3.414, 10.379], [6.382, 10.398, 5.505], [2.355, 1.893, 7.766], [0.976, 7.961, 10.561], [4.181, 2.243, 9.494], [6.736, 2.339, 11.734], [8.192, 1.866, 5.71], [4.604, 1.04, 10.446], [2.261, 3.598, 5.782], [1.482, 7.284, 9.179], [8.988, 4.465, 5.555], [10.244, 5.641, 12.332], [7.275, 5.257, 11.544], [3.47, 2.489, 23.439], [8.67, 2.73, 18.235], [2.181, 4.242, 23.809], [8.006, 9.174, 16.561], [0.804, 4.241, 22.339], [-0.318, 9.491, 22.042], [7.462, 5.984, 21.848], [7.456, 9.486, 21.848], [0.976, 2.278, 17.975], [3.466, 9.489, 23.439], [6.516, 9.671, 18.017], [4.935, 5.99, 22.041], [4.62, 7.739, 23.86], [4.474, 6.446, 18.976], [2.208, 9.489, 21.856], [4.989, 3.64, 16.725], [3.671, 4.025, 19.937], [10.013, 0.982, 18.525], [4.342, 10.225, 13.971], [7.426, 7.738, 23.8], [1.505, 0.909, 15.366], [8.937, 8.774, 18.507], [0.803, 7.742, 22.341], [6.456, 7.814, 20.231], [2.175, 0.739, 23.81], [2.088, 9.659, 19.618], [8.708, 4.354, 15.8], [3.472, 5.989, 23.437], [8.413, 6.08, 18.807], [6.055, 4.241, 22.334], [0.87, 0.807, 20.187], [9.867, 7.742, 23.864], [4.622, 4.24, 23.861], [2.178, 7.742, 23.812], [9.976, 6.567, 16.784], [1.13, 4.293, 20.168], [8.715, 9.489, 23.432], [2.212, 5.993, 21.855], [-0.316, 2.492, 22.043], [4.931, 9.492, 22.044], [3.354, 0.816, 19.664], [8.717, 2.49, 23.432], [7.516, 9.487, 19.766], [8.206, 2.432, 16.108], [4.618, 0.741, 23.863], [2.305, 2.621, 19.665], [7.425, 0.742, 23.796], [9.865, 0.74, 23.86], [3.677, 7.23, 17.111], [1.127, 7.83, 20.196], [7.428, 4.243, 23.809], [6.388, 2.842, 15.583], [6.048, 0.741, 22.331], [7.458, 2.498, 21.848], [4.871, 0.361, 18.382], [-0.313, 5.992, 22.048], [9.869, 4.239, 23.862], [4.536, 0.424, 16.454], [0.801, 0.741, 22.339], [8.716, 5.988, 23.434], [9.291, 1.798, 14.622], [8.62, 0.748, 19.923], [6.051, 7.741, 22.33], [6.132, 0.605, 20.174], [2.708, 5.692, 19.852], [3.591, 9.036, 18.48], [6.424, 4.14, 20.244], [2.21, 2.487, 21.857], [6.42, 5.936, 19.472], [4.932, 2.492, 22.043], [7.25, 2.368, 19.63], [3.344, 2.773, 17.726], [7.438, 7.268, 16.116], [2.128, 2.193, 12.642], [-0.136, 7.136, 18.724], [0.858, 9.878, 17.968], [8.168, 5.76, 16.856], [1.886, 6.309, 18.119], [8.278, 10.191, 13.481], [2.057, 2.478, 16.292], [4.025, 5.416, 16.388], [9.457, 9.2, 15.1], [8.834, 0.544, 16.945], [1.105, 3.889, 15.658], [0.866, 9.48, 15.855], [3.777, 1.589, 13.551], [6.745, 10.007, 15.178], [6.475, 5.017, 17.58], [5.864, 2.218, 18.186], [1.078, 5.948, 15.592], [2.034, 7.787, 15.887], [0.329, 2.006, 13.388], [3.667, 2.84, 15.247], [4.797, 8.366, 15.929]]}, "run_times": ["melt and quench of 2 cells with the learned potential PET-MAD, 64 runs (166 atoms): 2,047 to 6,101 s each on 4 vCPUs (AMD EPYC, Intel Xeon).", "r²SCAN relaxation, 128 runs (166 atoms): 127 to 1,337 s each on 16 vCPUs (AMD EPYC, Intel Xeon).", "HSE06 single point, 4 runs (166 atoms): 655 to 1,292 s each on 16 vCPUs (AMD EPYC, Intel Xeon)."]}